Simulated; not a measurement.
{"formula": "Mg5Au2", "space_group": "C2/c", "property": "Mössbauer parameters", "of": {"nucleus": "197Au"}, "method": {"name": "r²SCAN", "program": "dft", "known_error": "Those of linear gold(I) were 11 to 38% too small, and those of square-planar gold(III) up to 1.9 mm/s off, most of all where the measured one is near zero."}, "notes": ["Spin–orbit coupling is left out, which can move the gradients at and beside Au. In our tests it moved some heavy elements' by next to nothing, and Bi's in Bi₂Se₃ by over half.", "The line was fitted to shifts from −1.47 to +2.45 mm/s, so one outside that range may be further off."], "values": {"sites": {"Au": {"isomer_shift_mm_per_s": null, "quadrupole_splitting_mm_per_s": -1.22, "Vzz_1e21_V_per_m2": -11.3, "asymmetry": 0.37, "Vzz_axis": "at 85° to its shortest bond (to Mg)"}}}, "structure": {"cell": {"a": 14.058, "b": 5.3, "c": 7.708, "beta": 99.23}, "sites": [["Mg", "4e", 0, 0.1582, 0.25], ["Mg", "8f", 0.0924, 0.341, 0.9291], ["Mg", "8f", 0.2191, 0.1156, 0.3258], ["Au", "8f", 0.1047, 0.1775, 0.5826]], "relaxed_in": "r²SCAN", "starting_structure": "a guess, made by putting other elements into another crystal's structure, and relaxing or resizing it with learned potentials"}, "ground_state": {"method": "r²SCAN", "program": "dft", "energy_above_hull_meV_per_atom": 24, "magnetic_order": "none"}, "notes_on_the_results": {"notes": ["The parameters are for atoms at rest. Velocities are for the γ ray of 77.3 keV. The splitting has the sign of eQVzz, for the ground level's tabulated quadrupole moment Q of +547 mb (Stone, IAEA, INDC(NDS)-0833, 2021).", "At Au the isomer shift comes out as +5.65 mm/s.", "By Löwdin's projections in the DFT code, Au's d orbitals hold 9.83 electrons, and dxy + dx²−y² − (dxz + dyz)/2 − dz² is +0.01, with z along the axis of Vzz. These counts move charge from anions to cations, so they compare only between sites with like neighbours, and to about 0.03 electron. A positive imbalance makes Vzz more positive, but uneven p orbitals, which aren't counted, often outweigh it.", "The isomer shift is against a source in Pt, from the density at the nucleus by a straight line that is fitted to the measured shifts of 12 sites. It misses those by nearly a fifth of their range, so the shift isn't given as a value.", "The remaining notes are on the crystal's structure and ground state.", "Another structure of this formula, one from Alexandria in space group Ibam, lies 11 meV per atom below the crystal."]}, "run_times": {"this_property": ["r²SCAN single point with electric field gradients (14 atoms, 672 k-points): 42 s on 16 vCPUs (Intel Xeon).", "r²SCAN single point with electric field gradients on a coarser k-mesh as a check (14 atoms, 360 k-points): 75 s on 4 vCPUs (Intel Xeon).", "r²SCAN single point (14 atoms, 360 k-points): 14 s on 16 vCPUs (AMD EPYC).", "Together these used 20 vCPU-minutes."]}}